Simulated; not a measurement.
{"formula": "Sr3Fe2O5", "space_group": "Cmmm", "property": "surface energy and band edges", "of": {"face": "(1 1 0)", "terminations": ["half a plane of O, with Fe at 0.38 Å, O at 0.76 Å and Fe at 1.15 Å beneath it as cut", "half a plane of O, with Sr at 0.48 Å beneath it as cut"]}, "method": {"name": "r²SCAN+U (U = 2.5 eV on Fe) on a slab", "program": "dft"}, "notes": ["The cut leaves half of one plane on each side, and a face that ends in a whole plane can have very different values.", "The cut breaks 19.6 Sr–O (2.63 to 3.02 Å) and 7.0 Fe–O (1.99 to 2.02 Å) bonds per nm², for the two new faces together.", "The slab's two sides differ, so its energy and stress are their means, and any pair of numbers is in the order of the terminations.", "With a U, the d or f electrons at a face may have several states, and no other was sought.", "The slab is bare and stoichiometric. A learned potential (PET-OMat) chose its cut.", "The remaining notes are on the crystal's structure and ground state.", "A real form can lie above another if it is made at high pressure or temperature. DFT can also misrank two forms, as r²SCAN puts rutile above anatase, and hcp Co above bcc.", "In our tests on oxides, the gap in r²SCAN with a U missed measured ones by 0.5 eV on average, and was about as often too wide as too narrow.", "r²SCAN+U can choose the wrong magnetic order, or give one to a crystal that really has none."], "caution": "Some of these results are doubtful; see the notes after them.", "structure": {"cell": {"a": 4.047, "b": 20.872, "c": 3.361}, "sites": [["Sr", "2a", 0, 0, 0], ["Sr", "4i", 0, 0.1878, 0], ["Fe", "4j", 0, 0.4035, 0.5], ["O", "2c", 0.5, 0, 0.5], ["O", "4j", 0, 0.0958, 0.5], ["O", "4j", 0, 0.3083, 0.5]], "relaxed_in": "r²SCAN+U (U = 2.5 eV on Fe)", "starting_structure": "a calculated one from the Materials Project", "slab": {"atoms": 100, "thickness_A": 19.9, "surface_cell": {"a": 6.72, "b": 10.63, "gamma": 90.0}}}, "values": {"mean_surface_energy_J_per_m2": null, "ionisation_energy_eV": null, "electron_affinity_eV": null}, "ground_state": {"method": "r²SCAN+U", "program": "dft", "energy_above_hull_meV_per_atom": 88, "magnetic_order": "antiferromagnetic"}, "notes_on_the_results": {"notes": ["Those differ slightly, which adds to the error of any difference between the runs, and can by itself fail a check.", "As cut, the slab has an electric field inside, from a polar cut or from charge that passes between its sides, and it wasn't relaxed. Another termination of this face needn't have one. Such a field tilts a slab's levels, and makes its energy depend on its thickness. So its figures are unreliable, and none is given as a value.", "The remaining notes are on the crystal's structure and ground state.", "Another structure of this formula, one from the Materials Project in space group Immm, lies 73 meV per atom below the crystal.", "The lowest calculated mixture of competing phases rests on the fitted energy of Fe, with which that metal's compounds are usually off by 0.1 eV for each of its atoms, and seldom by over 0.3. Alloys and other metal-rich compounds of Fe are left out in r²SCAN+U, and one of them might lower the mixture."], "on_the_method": {"known_error": "None applies, since it gives no value."}}, "run_times": {"this_property": ["The learned potential PET-OMat, first guess at the structure, which DFT may not use (20 atoms): 12 s on 4 vCPUs (AMD EPYC).", "The learned potential PET-OMat, screening and relaxations of candidate slabs, 5 runs: from 1.7 min (at most 96 atoms, 1 face) to 6.8 min (at most 200 atoms, 5 faces) on 16 vCPUs (AMD EPYC), summing to 17 min.", "r²SCAN+U relaxation in a fixed cell, 10 runs (spin-polarised): from 42 s (20 atoms, 42 k-points, 6 steps) to 6.6 min (100 atoms, 8 k-points, cell with vacuum, 6 steps) on 16 vCPUs (AMD EPYC), summing to 32 min.", "r²SCAN+U single point, 15 runs (spin-polarised): from 9 s (20 atoms, 54 k-points) to 4.0 min (120 atoms, 6 k-points, cell with vacuum) on 16 vCPUs (AMD EPYC), summing to 24 min.", "r²SCAN+U single point (20 atoms, 42 k-points, spin-polarised): 21 s on 4 vCPUs (AMD EPYC).", "r²SCAN+U single point with band energies, 4 runs (spin-polarised, cell with vacuum): from 6.2 min (100 atoms, 6 k-points, bands at 17 k-points) to 11 min (120 atoms, 6 k-points, bands at 17 k-points) on 16 vCPUs (AMD EPYC), summing to 32 min.", "r²SCAN+U single point with band energies (20 atoms, 30 k-points, bands at 1 k-point, spin-polarised): 18 s on 4 vCPUs (AMD EPYC).", "HSE06 single point with band energies (20 atoms, 30 k-points, bands at 2 k-points, spin-polarised): 61 s on 16 vCPUs (AMD EPYC).", "HSE06 single point, with its SCF unconverged (60 atoms, 4 k-points, spin-polarised, cell with vacuum): 15 min on 16 vCPUs (AMD EPYC).", "HSE06 single point, unfinished, 2 runs (60 atoms, 4 k-points, spin-polarised, cell with vacuum): 10 to 20 h each on 16 vCPUs (AMD EPYC).", "r²SCAN+U relaxation in a fixed cell, with its SCF unconverged (80 atoms, 4 k-points, spin-polarised, cell with vacuum): 22 min on 16 vCPUs (AMD EPYC).", "r²SCAN+U relaxation in a fixed cell (80 atoms, 4 k-points, spin-polarised, cell with vacuum, 7 steps): 62 min on 32 vCPUs (AMD EPYC).", "HSE06 single point (80 atoms, 2 k-points, spin-polarised, cell with vacuum): 45 min on 32 vCPUs (Intel Xeon).", "Together these used 575 vCPU-hours.", "These runs were for 5 cuts of its faces together."]}}